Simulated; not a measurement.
{"formula": "Ba2LuUO6", "space_group": "Fm-3m", "property": "magnetic ordering temperature, exchange couplings and magnons", "method": {"name": "r²SCAN+U (U = 1 eV on uranium) fit to collinear orders' energies, with a classical Monte Carlo", "program": "The DFT code and UppASD 6.0.2", "known_error": "Our tests had too few crystals with such spins to give its error."}, "notes": ["The couplings are from the energies of collinear orders, with the relaxed crystal held. 10 runs were made, in cells of up to 40 atoms. The k-meshes have 16 to 36 points.", "The Curie–Weiss temperature is much rougher than an ordering temperature, and can have the wrong sign where couplings compete.", "With the same couplings, quantum spins S would have mean-field and Curie–Weiss temperatures (S + 1)/S times as large as these classical ones.", "With a U the couplings and magnons may still be too strong. Classical spins order too low, which can hide that in the temperature.", "The remaining notes are on the crystal's structure and ground state.", "The ground state's moments on uranium are the spins alone, without the orbital moments that spin–orbit coupling brings. The real moments on uranium, and their order, may be quite different, or they may vanish.", "In our tests on UO₂, CeO₂ and CeF₃, the gap in r²SCAN+U was about 1 to 3 eV too narrow (against the measured gaps in Chen and Kaltsoyannis, J. Phys. Chem. C 126, 11426, 2022; Lukens et al., Chemical Science, 2023; and Itoh et al., Journal of Luminescence, 2009).", "With spin–orbit coupling a gap in r²SCAN+U is usually too narrow, so it needn't be nearer the real one than the gap without.", "r²SCAN+U can choose the wrong magnetic order, or give one to a crystal that really has none."], "caution": "Some of these results are doubtful; see the notes after them.", "values": {"neel_temperature_K": null}, "structure": {"cell": {"a": 8.672}, "sites": [["Ba", "8c", 0.25, 0.25, 0.25], ["Lu", "4a", 0, 0, 0], ["U", "4b", 0.5, 0.5, 0.5], ["O", "24e", 0.2526, 0, 0]], "relaxed_in": "r²SCAN+U (U = 1 eV on uranium)", "starting_structure": "a calculated one from the Materials Project"}, "ground_state": {"method": "r²SCAN+U", "program": "dft", "energy_above_hull_meV_per_atom": 16, "magnetic_order": "antiferromagnetic"}, "notes_on_the_results": {"notes": ["Because of the f moments of U, none of the figures below is given as a value.", "They are fitted to E = −Σ J e·e over pairs of unit vectors, so a positive J favours parallel spins. There are 2 couplings, out to 8.7 Å, which take in those of longer bonds. The fit misses the energies by 0.00 meV per spin, where those energies span 0.63 meV per spin. The spins are U 1.0 μB, by the orders' net moments. Spin–orbit coupling is left out, and the functional describes the f moments of U badly, so what follows may be far from the truth.", "The chief couplings in meV, each with the first atom's number of such neighbours and how their spins lie: U–U 0.00 (12 at 6.13 Å, half opposed), −0.10 (6 at 8.67 Å, opposed).", "All of one atom's couplings add up to: U +0.61 meV. In such a sum each counts as positive where it favours this order. In the model, parallel spins lie 0.63 meV per spin above this order, with the structure held.", "In the model this order is stable against every small turn, so no spiral, canting or other order lies lower.", "In a classical Monte Carlo (UppASD) it orders at 1.7 K, against 2.4 K in mean field. The order's stiffness depends on distant couplings, which stand in for all longer ones, so the Monte Carlo's figure is rough. The Curie–Weiss temperature is −2.5 K for these classical spins.", "Magnons, by UppASD's linear spin-wave theory without anisotropy: their band is 1.3 meV wide, and long waves travel at 0.95 km/s. But the long waves depend too much on distant couplings for that to be given as a value.", "The remaining notes are on the crystal's structure and ground state.", "The crystal lies 16 meV per atom above another structure of this formula, one from our own calculations in space group P2_1/c."]}, "run_times": {"this_property": ["r²SCAN+U single point, 6 runs (spin-polarised): from 47 s (20 atoms, 32 k-points) to 2.1 min (40 atoms, 16 k-points) on 4 vCPUs (Intel Xeon), summing to 7.0 min.", "r²SCAN+U single point, 4 runs (40 atoms, spin-polarised): from 35 s (18 k-points) to 62 s (16 k-points) on 16 vCPUs (Intel Xeon), summing to 3.5 min.", "UppASD, classical Heisenberg Monte Carlo temperature scan with the model's ground state and spin waves (2 spins and 18 couplings per cell, supercells of some thousands of spins): 24 s on 16 vCPUs (AMD EPYC).", "Together these used 90 vCPU-minutes."]}}